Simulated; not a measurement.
{"formula": "BiRuO4", "space_group": "C2/c", "property": "magnetic ordering temperature, exchange couplings and magnons", "method": {"name": "r²SCAN linear response, with a classical Monte Carlo", "program": "The DFT code and UppASD 6.0.2", "known_error": "On insulators it came within a fifth of the measured ordering temperature for 10 of 16 in our first test, but within a quarter for only 3 of 11 in a second, where it gave 0.5 to 5 times the measured one."}, "notes": ["The spins are turned slightly, with all the electrons free to relax, and the energy is mapped on E = −Σ J e·e over pairs of unit vectors, so a positive J favours parallel spins.", "The magnons are from linear spin-wave theory without anisotropy.", "The response is on a k-mesh of 243 points, with 132 empty bands and a smearing of 0.05 eV.", "Moments on 4d and 5d elements, here Ru, often shrink when they're turned far, which this model leaves out. Of the insulators on which we first tested this response against measurement, only one had such spins.", "The Curie–Weiss temperature is much rougher than an ordering temperature, and can have the wrong sign where couplings compete.", "A coupling's neighbours are the number of such pairs that an atom of its first site has, on average.", "With the same couplings, quantum spins S would have mean-field and Curie–Weiss temperatures (S + 1)/S times as large as these classical ones.", "The values leave out spin–orbit coupling.", "The remaining notes are on the crystal's structure and ground state.", "The magnetic orders were compared without spin–orbit coupling, which is strong on Ru, and can change which is lowest.", "r²SCAN can choose the wrong magnetic order, or give one to a crystal that really has none."], "caution": "Some of these results are doubtful; see the notes after them.", "structure": {"cell": {"a": 11.837, "b": 4.838, "c": 5.386, "beta": 105.18}, "sites": [["Bi", "4e", 0, 0.2546, 0.25], ["Ru", "4c", 0.25, 0.25, 0], ["O", "8f", 0.0964, 0.4055, 0.9605], ["O", "8f", 0.1914, 0.0446, 0.6802]], "relaxed_in": "r²SCAN", "starting_structure": "a calculated one from the Open Quantum Materials Database"}, "values": {"neel_temperature_K": 292, "mean_field_temperature_K": 417, "curie_weiss_temperature_K": -475, "model_keeps_the_order": true, "magnon_bandwidth_meV": 98, "fastest_magnon_speed_km_per_s": 44, "slowest_magnon_speed_km_per_s": 26, "mean_spins_with_what_they_induce_μB": {"Ru": 2.48}, "chief_couplings": [{"pair": "Ru–Ru", "distance_Å": 3.62, "neighbours": 4, "spins": "opposed", "J_meV": -23.2}, {"pair": "Ru–Ru", "distance_Å": 5.39, "neighbours": 2, "spins": "parallel", "J_meV": -2.6}, {"pair": "Ru–Ru", "distance_Å": 5.83, "neighbours": 2, "spins": "opposed", "J_meV": -3.2}, {"pair": "Ru–Ru", "distance_Å": 6.39, "neighbours": 2, "spins": "parallel", "J_meV": -2.3}, {"pair": "Ru–Ru", "distance_Å": 6.39, "neighbours": 2, "spins": "parallel", "J_meV": -1.1}, {"pair": "Ru–Ru", "distance_Å": 7.12, "neighbours": 2, "spins": "opposed", "J_meV": -8.2}, {"pair": "Ru–Ru", "distance_Å": 7.24, "neighbours": 2, "spins": "parallel", "J_meV": 2.1}, {"pair": "Ru–Ru", "distance_Å": 7.24, "neighbours": 2, "spins": "parallel", "J_meV": 1.6}]}, "ground_state": {"method": "r²SCAN", "program": "dft", "energy_above_hull_meV_per_atom": 0, "magnetic_order": "antiferromagnetic"}, "notes_on_the_results": {"notes": ["In this calculation it is an insulator. That is judged on a k-mesh, between whose points so narrow a gap may close.", "All of one atom's couplings add up to: Ru +108 meV. In such a sum each counts as positive where it favours this order. The model fades them out between 7 and 14 Å, and each sum is of the faded ones, though the chief couplings are given whole. In the model, parallel spins lie 115 meV per spin above this order, with the structure held.", "In the model this order is stable against every small turn, so no spiral, canting or other order lies lower.", "The remaining notes are on the crystal's structure and ground state.", "Without a U, the gap in r²SCAN of a compound with moments on an open d shell can be several times too narrow."]}, "run_times": {"this_property": ["r²SCAN single point (12 atoms, 120 k-points, spin-polarised, light settings): 7 s on 16 vCPUs (AMD EPYC).", "r²SCAN single point with exchange couplings (12 atoms, 243 k-points, spin-polarised): 7.1 min on 16 vCPUs (AMD EPYC).", "UppASD, classical Heisenberg Monte Carlo temperature scan with the model's ground state and spin waves (2 spins and 156 couplings per cell, supercells of some thousands of spins): 28 s on 16 vCPUs (Intel Xeon).", "Together these used 2.1 vCPU-hours."]}}